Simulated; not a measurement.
{"formula": "PdAuSn4", "space_group": "P4/mmm", "property": "orbital make-up of the electronic states", "method": {"name": "r²SCAN, with Löwdin's projections of the states", "program": "our DFT code", "known_error": "In our tests on 61 crystals, our DFT code and VASP agreed within 0.05 eV on a centre and 1 point on a share nine times in ten, but another choice of orbitals often changes a share by 10 to 60% of itself, and typically moves a centre by 0.1 eV, or by 0.3 for an early metal's d and 0.7 for a metal's p."}, "notes": ["Our DFT code projects the states on free atoms' orbitals, made orthogonal by Löwdin's method, and our own script averages over energy, so counts and shares are approximate.", "A shell's centre is the mean energy of the middle 80% of its filled states, over all its element's atoms, and its marks are the means around their 10% and 90% points. Its count includes its share of the bonds, so a formally empty shell has one too.", "Energies are from the Fermi level, and states are counted down to −12 eV, or −17 for Sn 5s and Sn 5p. A shell may have gaps between its marks, so its centre is a mean and needn't be a level. Weight in a distant band can pull a mark far out, and the centre too.", "Densities of states are of both spins, and are converged to about 5%, except beside narrow peaks and in dips. Those at the Fermi level are averaged over about 0.1 eV, so beside a steep edge they take in its tail.", "The rest of the states lies in shells that aren't named, such as most elements' outer s, or in no orbital, as between the atoms. Most metals' empty p shells aren't projected on, so their neighbours' counts and shares take in part of that weight.", "These states are calculated without spin–orbit coupling, which would split Au 5d and Sn 5p.", "The remaining notes are on the crystal's structure and ground state.", "r²SCAN puts grey tin, the reference for Sn, about 0.1 eV per atom too far below white tin, the metal (against the real difference in Mehl et al., arXiv:2010.07168). So a metal's formation energy can be about 0.1 eV too high for each Sn atom, as our fit to measured intermetallics also finds, with a wide scatter. That changes its energy above the hull only where elemental Sn is a competing phase."], "values": {"filled_shells": {"Pd 4d": {"electrons_per_atom": 9.3, "centre_eV": -3.73, "lower_mark_eV": -5.2, "upper_mark_eV": -2.3}, "Au 5d": {"electrons_per_atom": 9.6, "centre_eV": -5.45, "lower_mark_eV": -6.7, "upper_mark_eV": -4.0}, "Sn 5s": {"electrons_per_atom": 1.6, "centre_eV": -7.22, "lower_mark_eV": -10.1, "upper_mark_eV": -1.7}, "Sn 5p": {"electrons_per_atom": 2.5, "centre_eV": -3.65, "lower_mark_eV": -8.0, "upper_mark_eV": -0.7}}, "states_at_the_fermi_level_per_eV_per_atom": 0.39, "mean_states_per_eV_per_atom_in_ranges_from_the_fermi_level": {"−1.5 to 0 eV": 0.39, "−0.3 to 0 eV": 0.37, "0 to 0.3 eV": 0.44, "0 to 1.5 eV": 0.38}, "shares_at_the_fermi_level_percent": {"Sn 5p": 59, "Sn 5s": 21, "Pd 4d": 9, "Au 5d": 5, "the rest": 6}, "states_at_the_fermi_level_per_eV_per_atom_of_its_element": {"Pd 4d": 0.22, "Au 5d": 0.11, "Sn 5s": 0.12, "Sn 5p": 0.35}}, "structure": {"cell": {"a": 4.664, "c": 6.642}, "sites": [["Pd", "1a", 0, 0, 0], ["Au", "1d", 0.5, 0.5, 0.5], ["Sn", "4i", 0, 0.5, 0.2417]], "relaxed_in": "r²SCAN", "starting_structure": "a calculated one from the Alexandria database"}, "ground_state": {"method": "r²SCAN", "program": "our DFT code", "energy_above_hull_meV_per_atom": 34, "magnetic_order": "none"}, "notes_on_the_results": {"notes": ["Within 1.5 eV of the Fermi level the density of states, per eV and atom and averaged over about 0.1 eV, is highest (0.52) at +0.35 eV. Within 1.5 eV of the Fermi level it is lowest (0.21) at +1.15 eV."]}, "run_times": {"this_property": ["Our DFT code, r²SCAN single point with density of states (6 atoms, 384 k-points, 1,960-point k-mesh for the density of states): 40 s on 4 vCPUs (AMD EPYC)."]}}